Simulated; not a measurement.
{"material": "P-3m1 PtSe₂(0001) on I4₁/a BaWO₄(101)", "family": "metals on semiconductors and insulators", "design": {"substrate": "BaWO4", "film": "PtSe2", "fit": 1}, "method": "One abrupt interface between two stoichiometric slabs in vacuum, at 0 K, with the film strained to the substrate. Indices are on the axes of each space group's standard setting. Each crystal was relaxed beforehand in r²SCAN+rVV10 in VASP. The learned potential PET-MAD ranked its faces and endings, and with D3 chose the arrangement, and but for magnetic metals and some other magnets set the film's thinning and inner displacements and each slab's far face, which DFT holds as they are. r²SCAN+rVV10 in our DFT code (PAW, 480 eV, dipole correction) relaxed up to 6 Å on each side of the interface, and the same atoms of each slab alone, for up to three pairs of endings. The values are those of the pair with the highest work of separation less the cost of its two cuts, which is the potential's less what the bare slabs gain in DFT. Band edges are those of the unstrained bulk crystals in HSE06, plus any spin–orbit shift from r²SCAN in VASP, lined up by the atoms' potentials in each slab's middle, and followed to the interface along any field there.", "check_against_measurements": {"summary": "The barriers were compared with published measurements on 249 pairs, whatever face was measured and with a pair's two barriers related by its measured gap, and were 0.45 eV off for electrons and 0.53 for holes (root mean square), with the largest misses on wide gaps. Their differences between two substrates under one metal beat predicting none, though for electrons only narrowly without the gaps of over 5 eV, but those between two metals on one substrate didn't: they were 0.44 eV off against 0.38, though 70% of those measured at 0.2 eV or more had the right sign. The works were compared with those of 62 pairs, mostly from liquid drops on ceramics or glass and then raised by 28% (the median by which the solid metals' calculated surface energies exceed their liquids' measured surface tensions), and were 0.76 J/m² too high on average, most of all on nitrides, SiC and diamond, and their differences were worse than predicting none (1.04 against 0.54 J/m²). The dipole is unchecked. Where two metals' barriers were calculated to differ by 0.65 eV or more, the measured difference was typically a third of that, so a ranking of metals is the calculation's, and may not hold in real contacts. The 25 electron barriers that were calculated at 0.6 eV or less, with 1.5 eV or more for holes, were 0.5 eV too low on average. About a fifth of the library was added after this comparison: most of its magnets, ordered alloys and semimetals, every crystal of over 24 atoms, and those with Pr, Nd or a noble gas. Eleven electron barriers with those metals, seven of them Cr's, were then 0.77 eV off, or 0.43 without Cr on BN, which was 2.2 eV too low. Three more were stopped unfinished.", "properties": {"electron barrier": {"bar": "missed, with an error in a change of substrate of 0.63 eV, against a bar of 0.40 and 1.31 for predicting no change", "least_change_taken_as_resolved": "0.65 eV"}, "hole barrier": {"bar": "missed, with an error in a change of substrate of 0.80 eV, against a bar of 0.40 and 1.71 for predicting no change", "least_change_taken_as_resolved": "0.8 eV"}}, "failed": {"a barrier's change between two metals on one substrate": "an error of 0.44 eV, against a bar of 0.40 and 0.38 for predicting no change", "work of separation": "an error in a change of 1.04 J/m², against a bar of 0.45 and 0.54 for predicting no change"}}, "known_limit": "Against measurements of liquid metals on crystals with a gap, this method's works of separation did worse than predicting no change. They are those of ideal, clean faces, and can be many times the measured ones, above all on diamond, SiC and nitrides. Our DFT code often warns that a k-mesh, which is shifted off Γ, lacks the crystal's symmetry. For 107 bulk crystals with that warning, the HSE06 gaps were within 0.1 eV of VASP's. Its effect on the slabs is untested.", "warnings": ["Nothing tests how far the two crystals would react in time, or whether this interface could be grown. Other faces, endings or oxygen contents can give very different values."], "caution": "Some of these results are doubtful; see the notes after them.", "substrate": {"formula": "BaWO4", "space_group": "I4_1/a", "lattice_lengths_A": [5.609, 5.609, 12.56], "face": "(101)", "cells_in_the_ending": 1, "outer_planes_before_relaxing": "BaO, O at 0.5 Å, O at 1.0 Å, WO at 1.4 Å", "on_the_relaxed_bare_face": "each element's outermost atom lies at a depth of 0.0 Å for O, 0.1 Å for Ba and 1.1 Å for W", "hse06_gap_eV": 6.22, "r2scan_rvv10_gap_without_spin_orbit_coupling_eV": 5.19, "spin_orbit_coupling_included": true, "bare_ionisation_energy_eV": 6.63, "bare_electron_affinity_eV": 0.41}, "film": {"formula": "PtSe2", "space_group": "P-3m1", "lattice_lengths_A": [3.73, 3.73, 5.346], "face": "(0001)", "cells_in_the_ending": 1, "outer_planes_before_relaxing": "Se, Pt at 1.3 Å, Se at 2.6 Å", "on_the_relaxed_bare_face": "each element's outermost atom lies at a depth of 0.0 Å for Se and 1.3 Å for Pt", "note": "The lattice lengths are the unstrained crystal's, and the bare levels the strained film's.", "bare_work_function_eV": 4.95}, "fit": "10 cells of PtSe₂(0001) on 3 of BaWO₄(101), with [11-20] along [11-1], in 115.7 Å² and 234 atoms; the film is strained by +0.9% and −4.8% in the plane and +3.4% along its normal", "values": {"electron_barrier_eV": 4.08, "hole_barrier_eV": 2.14, "work_of_separation_J_per_m2": 0.27, "shortest_distance_across_A": 3.09, "interface_dipole_eV": 0.47}, "standard_errors": {"electron_barrier_eV": 0.23, "hole_barrier_eV": 0.23, "interface_dipole_eV": 0.23}, "definitions": {"electron_barrier_eV": "The substrate's conduction edge less the Fermi level.", "hole_barrier_eV": "The Fermi level less the substrate's valence edge.", "work_of_separation_J_per_m2": "The energy to part the interface into two relaxed slabs, with the film still strained.", "shortest_distance_across_A": "The shortest distance between an atom of the substrate and one of the film.", "interface_dipole_eV": "How far joining raises the film's levels against the substrate's, from where a common vacuum level puts them.", "standard_errors": "Rough allowances for tied endings, a field in a slab, charge in r²SCAN's bands or a semimetal's gap on the k-mesh. They aren't statistical, and leave out the method's own error."}, "search": ["the learned potential PET-MAD, with D3's dispersion, relaxed 32 placings, and has a work of separation of 0.33 J/m² for this one", "BaWO₄ ends, before relaxing and in one cell of its face, in BaO, O at 0.5 Å, O at 1.0 Å, WO at 1.4 Å", "PtSe₂ ends, before relaxing and in one cell of its face, in Se, Pt at 1.3 Å, Se at 2.6 Å"], "other_endings": [], "bonding": "shortest distance across 3.09 Å (Se–O, the film's atom first); contacts within 1.17 times their covalent radii and 0.7 Å of both atoms' shortest: Se–Ba 5.2 per nm² at 3.31–3.75 Å", "structure": {"cell_A": [[-2.805, 6.878, 0.0], [-14.023, -6.878, 0.0], [0.0, 0.0, 50.4]], "symbols": "Ba O O O W O O W O O O Ba Ba O O O W O O W O O O Ba Ba O O O W O O W O O O Ba Ba O O O W O O W O O O Ba Ba O O O W O O W O O O Ba Ba O O O W O O W O O O Ba Ba O O O W O O W O O O Ba Ba O O O W O O W O O O Ba Ba O O O W O O W O O O Ba Ba O O O W O O W O O O Ba Ba O O O W O O W O O O Ba Ba O O O W O O W O O O Ba Se Pt Se Se Pt Se Se Pt Se Se Pt Se Se Pt Se Se Pt Se Se Pt Se Se Pt Se Se Pt Se Se Pt Se Se Pt Se Se Pt Se Se Pt Se Se Pt Se Se Pt Se Se Pt Se Se Pt Se Se Pt Se Se Pt Se Se Pt Se Se Pt Se Se Pt Se Se Pt Se Se Pt Se Se Pt Se Se Pt Se Se Pt Se Se Pt Se Se Pt Se Se Pt Se", "substrate_atoms": 144, "positions_from_the_learned_potential_A": [[-8.34, 1.78, 7.52], [-1.06, -0.28, 7.4], [-7.79, 4.28, 7.74], [-4.94, 3.11, 8.3], [-5.56, -1.11, 8.5], [-9.78, -0.01, 8.77], [-6.95, 1.68, 9.71], [-5.61, 2.86, 9.91], [-3.53, 5.41, 10.09], [-6.31, 4.32, 10.66], [-9.91, 2.25, 10.96], [-8.41, -0.02, 11.18], [-8.41, 4.03, 12.46], [-6.9, 1.78, 12.68], [-4.89, -0.28, 12.97], [-4.89, 5.56, 13.43], [-5.61, 1.16, 13.74], [-9.92, 2.37, 13.99], [-6.9, 3.97, 14.78], [-5.61, 5.17, 15.02], [-6.33, 0.78, 15.33], [-3.52, -0.27, 15.8], [-4.31, 4.55, 16.09], [-8.41, 2.3, 16.3], [-5.61, -0.56, 17.59], [-6.9, 4.07, 17.8], [-4.89, 2.01, 18.09], [-7.7, 0.96, 18.56], [-5.61, 3.45, 18.87], [-4.31, 4.65, 19.11], [-4.1, -0.63, 19.9], [-8.41, 0.58, 20.15], [-6.33, 3.06, 20.46], [-9.13, 2.02, 20.92], [-1.51, -0.04, 21.21], [-5.61, -2.29, 21.43], [-5.61, 1.75, 22.72], [-4.13, -0.52, 22.97], [-4.89, 4.3, 23.17], [-7.67, 3.19, 23.86], [-2.77, -1.14, 23.97], [-7.13, 0.06, 24.16], [-9.85, 1.72, 25.14], [-8.43, 2.79, 25.44], [-3.39, -1.43, 25.59], [-6.17, -2.63, 26.27], [-7.32, 1.92, 26.52], [-11.32, 0.0, 26.48], [-2.73, 1.78, 7.52], [-12.28, -0.28, 7.4], [-2.18, 4.28, 7.74], [-13.36, -3.77, 8.3], [-2.76, 5.77, 8.5], [-4.17, -0.01, 8.77], [-1.34, 1.68, 9.71], [-14.03, -4.02, 9.91], [-11.95, -1.47, 10.09], [-14.72, -2.56, 10.66], [-4.3, 2.25, 10.96], [-2.8, -0.02, 11.18], [-2.8, 4.03, 12.46], [-1.3, 1.78, 12.68], [-16.11, -0.28, 12.97], [-13.31, -1.32, 13.43], [-14.02, -5.72, 13.74], [-4.31, 2.37, 13.99], [-15.32, -2.91, 14.78], [-14.02, -1.71, 15.02], [-0.72, 0.78, 15.33], [-14.74, -0.27, 15.8], [-12.73, -2.33, 16.09], [-2.8, 2.3, 16.3], [-2.8, 6.31, 17.59], [-15.32, -2.81, 17.8], [-13.31, -4.87, 18.09], [-2.09, 0.96, 18.56], [-14.02, -3.43, 18.87], [-12.73, -2.23, 19.11], [-15.32, -0.63, 19.9], [-2.8, 0.58, 20.15], [-14.74, -3.82, 20.46], [-3.52, 2.02, 20.92], [-12.73, -0.04, 21.21], [-2.8, 4.59, 21.43], [-14.02, -5.12, 22.73], [-15.32, -0.5, 22.92], [-13.32, -2.57, 23.22], [-2.05, 3.22, 23.84], [-14.03, -1.12, 24.0], [-1.45, 0.04, 24.18], [-4.24, 1.77, 25.08], [-2.85, 2.86, 25.41], [-14.73, -1.39, 25.59], [-3.44, 4.32, 26.21], [-1.78, 2.0, 26.54], [-5.61, -0.11, 26.28], [-11.14, -5.1, 7.52], [-6.67, -0.28, 7.4], [-10.6, -2.6, 7.74], [-7.75, -3.77, 8.3], [-11.17, -1.11, 8.5], [-15.38, -0.01, 8.77], [-12.56, 1.68, 9.71], [-8.42, -4.02, 9.91], [-6.34, -1.47, 10.09], [-9.11, -2.56, 10.66], [-12.72, -4.63, 10.96], [-14.02, -0.02, 11.18], [-11.22, -2.85, 12.46], [-12.51, 1.78, 12.68], [-10.5, -0.28, 12.97], [-7.7, -1.32, 13.43], [-11.22, 1.16, 13.74], [-12.73, -4.51, 13.99], [-9.71, -2.91, 14.78], [-8.41, -1.71, 15.02], [-11.93, 0.78, 15.33], [-9.13, -0.27, 15.8], [-7.12, -2.33, 16.09], [-11.22, -4.57, 16.3], [-11.22, -0.56, 17.59], [-9.71, -2.81, 17.8], [-10.5, 2.01, 18.09], [-13.31, 0.96, 18.56], [-8.41, -3.43, 18.87], [-7.12, -2.23, 19.11], [-9.71, -0.63, 19.9], [-14.02, 0.58, 20.15], [-9.13, -3.82, 20.46], [-11.93, -4.86, 20.92], [-7.12, -0.04, 21.21], [-11.22, -2.29, 21.43], [-11.23, 1.75, 22.73], [-9.75, -0.5, 22.89], [-7.73, -2.57, 23.21], [-10.53, -3.67, 23.75], [-8.46, -1.12, 23.96], [-12.71, 0.07, 24.22], [-12.66, -5.11, 25.14], [-11.29, -3.97, 25.35], [-9.12, -1.39, 25.56], [-11.9, -2.47, 26.06], [-10.12, -4.72, 26.46], [-2.89, 6.83, 26.46], [-8.79, 2.4, 43.0], [-5.74, -2.39, 41.64], [-7.74, -3.05, 40.31], [-8.97, 2.53, 37.56], [-5.91, -2.26, 36.21], [-7.9, -2.92, 34.86], [-9.13, 2.66, 32.12], [-6.08, -2.13, 30.8], [-8.08, -2.79, 29.43], [-9.64, -3.79, 43.0], [-9.39, -1.7, 41.64], [-11.39, -2.36, 40.31], [-9.81, -3.66, 37.56], [-9.56, -1.57, 36.21], [-11.55, -2.23, 34.86], [-9.98, -3.54, 32.1], [-9.72, -1.44, 30.79], [-11.7, -2.09, 29.41], [-7.39, -1.04, 43.0], [-7.14, 1.05, 41.64], [-9.14, 0.39, 40.31], [-7.56, -0.91, 37.56], [-7.31, 1.18, 36.21], [-9.3, 0.52, 34.86], [-7.73, -0.78, 32.14], [-7.49, 1.33, 30.79], [-9.48, 0.65, 29.45], [-11.04, -0.35, 43.0], [-10.79, 1.74, 41.64], [-12.79, 1.08, 40.31], [-11.21, -0.22, 37.56], [-10.96, 1.87, 36.21], [-12.95, 1.21, 34.86], [-11.39, -0.1, 32.12], [-11.13, 2.0, 30.79], [-13.1, 1.31, 29.42], [-14.68, 0.34, 43.0], [-11.63, -4.45, 41.64], [-13.63, -5.11, 40.31], [-14.85, 0.47, 37.56], [-11.8, -4.32, 36.21], [-13.79, -4.98, 34.86], [-15.03, 0.59, 32.07], [-11.96, -4.21, 30.73], [-13.94, -4.85, 29.36], [-1.5, 1.02, 43.0], [-15.28, -3.76, 41.64], [-3.26, 2.46, 40.31], [-1.67, 1.16, 37.56], [-1.42, 3.25, 36.21], [-3.42, 2.58, 34.86], [-1.82, 1.29, 32.04], [-1.59, 3.36, 30.68], [-3.61, 2.71, 29.35], [-13.28, -3.1, 43.0], [-13.03, -1.01, 41.64], [-15.03, -1.67, 40.31], [-13.45, -2.97, 37.56], [-13.2, -0.88, 36.21], [-15.19, -1.55, 34.86], [-13.63, -2.88, 32.06], [-13.36, -0.76, 30.76], [-15.35, -1.41, 29.37], [-2.9, 4.46, 43.0], [-16.68, -0.32, 41.64], [-4.66, 5.9, 40.31], [-3.08, 4.6, 37.56], [-2.83, 6.68, 36.21], [-2.01, -0.86, 34.86], [-3.22, 4.71, 32.04], [-0.18, -0.07, 30.71], [-2.2, -0.73, 29.37], [-3.75, -1.73, 43.0], [-3.5, 0.36, 41.64], [-5.5, -0.3, 40.31], [-3.92, -1.59, 37.56], [-3.67, 0.49, 36.21], [-5.66, -0.17, 34.86], [-4.06, -1.47, 32.1], [-3.83, 0.63, 30.74], [-5.86, -0.04, 29.5], [-5.15, 1.71, 43.0], [-4.9, 3.8, 41.64], [-6.9, 3.14, 40.31], [-5.32, 1.85, 37.56], [-5.07, 3.93, 36.21], [-7.06, 3.27, 34.86], [-5.47, 1.99, 32.08], [-5.24, 4.06, 30.72], [-7.27, 3.41, 29.4]], "relaxed_positions_A": [[-8.34, 1.78, 7.52], [-1.06, -0.28, 7.4], [-7.79, 4.28, 7.74], [-4.94, 3.11, 8.3], [-5.56, -1.11, 8.5], [-9.78, -0.01, 8.77], [-6.95, 1.68, 9.71], [-5.61, 2.86, 9.91], [-3.53, 5.41, 10.09], [-6.31, 4.32, 10.66], [-9.91, 2.25, 10.96], [-8.41, -0.02, 11.18], [-8.41, 4.03, 12.46], [-6.9, 1.78, 12.68], [-4.89, -0.28, 12.97], [-4.89, 5.56, 13.43], [-5.61, 1.16, 13.74], [-9.92, 2.37, 13.99], [-6.9, 3.97, 14.78], [-5.61, 5.17, 15.02], [-6.33, 0.78, 15.33], [-3.52, -0.27, 15.8], [-4.31, 4.55, 16.09], [-8.41, 2.3, 16.3], [-5.61, -0.56, 17.59], [-6.9, 4.07, 17.8], [-4.89, 2.01, 18.09], [-7.7, 0.96, 18.56], [-5.61, 3.45, 18.87], [-4.31, 4.65, 19.11], [-4.1, -0.63, 19.9], [-8.41, 0.58, 20.15], [-6.33, 3.06, 20.46], [-9.13, 2.02, 20.92], [-1.51, -0.04, 21.21], [-5.61, -2.29, 21.43], [-5.61, 1.77, 22.7], [-4.17, -0.53, 23.03], [-4.88, 4.3, 23.19], [-7.64, 3.22, 23.85], [-2.78, -1.14, 23.98], [-7.17, 0.11, 24.12], [-9.81, 1.69, 25.08], [-8.4, 2.76, 25.41], [-3.36, -1.44, 25.62], [-6.17, -2.67, 26.26], [-7.29, 1.9, 26.49], [-11.3, -0.03, 26.35], [-2.73, 1.78, 7.52], [-12.28, -0.28, 7.4], [-2.18, 4.28, 7.74], [-13.36, -3.77, 8.3], [-2.76, 5.77, 8.5], [-4.17, -0.01, 8.77], [-1.34, 1.68, 9.71], [-14.03, -4.02, 9.91], [-11.95, -1.47, 10.09], [-14.72, -2.56, 10.66], [-4.3, 2.25, 10.96], [-2.8, -0.02, 11.18], [-2.8, 4.03, 12.46], [-1.3, 1.78, 12.68], [-16.11, -0.28, 12.97], [-13.31, -1.32, 13.43], [-14.02, -5.72, 13.74], [-4.31, 2.37, 13.99], [-15.32, -2.91, 14.78], [-14.02, -1.71, 15.02], [-0.72, 0.78, 15.33], [-14.74, -0.27, 15.8], [-12.73, -2.33, 16.09], [-2.8, 2.3, 16.3], [-2.8, 6.31, 17.59], [-15.32, -2.81, 17.8], [-13.31, -4.87, 18.09], [-2.09, 0.96, 18.56], [-14.02, -3.43, 18.87], [-12.73, -2.23, 19.11], [-15.32, -0.63, 19.9], [-2.8, 0.58, 20.15], [-14.74, -3.82, 20.46], [-3.52, 2.02, 20.92], [-12.73, -0.04, 21.21], [-2.8, 4.59, 21.43], [-14.01, -5.11, 22.7], [-15.35, -0.52, 22.95], [-13.31, -2.57, 23.24], [-2.02, 3.23, 23.83], [-14.03, -1.12, 23.99], [-1.48, 0.08, 24.16], [-4.21, 1.76, 25.07], [-2.82, 2.85, 25.39], [-14.68, -1.39, 25.61], [-3.41, 4.32, 26.18], [-1.73, 2.0, 26.51], [-5.62, -0.15, 26.17], [-11.14, -5.1, 7.52], [-6.67, -0.28, 7.4], [-10.6, -2.6, 7.74], [-7.75, -3.77, 8.3], [-11.17, -1.11, 8.5], [-15.38, -0.01, 8.77], [-12.56, 1.68, 9.71], [-8.42, -4.02, 9.91], [-6.34, -1.47, 10.09], [-9.11, -2.56, 10.66], [-12.72, -4.63, 10.96], [-14.02, -0.02, 11.18], [-11.22, -2.85, 12.46], [-12.51, 1.78, 12.68], [-10.5, -0.28, 12.97], [-7.7, -1.32, 13.43], [-11.22, 1.16, 13.74], [-12.73, -4.51, 13.99], [-9.71, -2.91, 14.78], [-8.41, -1.71, 15.02], [-11.93, 0.78, 15.33], [-9.13, -0.27, 15.8], [-7.12, -2.33, 16.09], [-11.22, -4.57, 16.3], [-11.22, -0.56, 17.59], [-9.71, -2.81, 17.8], [-10.5, 2.01, 18.09], [-13.31, 0.96, 18.56], [-8.41, -3.43, 18.87], [-7.12, -2.23, 19.11], [-9.71, -0.63, 19.9], [-14.02, 0.58, 20.15], [-9.13, -3.82, 20.46], [-11.93, -4.86, 20.92], [-7.12, -0.04, 21.21], [-11.22, -2.29, 21.43], [-11.22, 1.76, 22.71], [-9.79, -0.53, 22.92], [-7.71, -2.56, 23.22], [-10.48, -3.65, 23.74], [-8.46, -1.12, 23.95], [-12.72, 0.09, 24.18], [-12.62, -5.15, 25.09], [-11.25, -4.0, 25.32], [-9.08, -1.4, 25.58], [-11.87, -2.53, 26.07], [-10.09, -4.76, 26.42], [-2.86, 6.83, 26.35], [-8.83, 2.37, 43.16], [-5.78, -2.42, 41.81], [-7.78, -3.08, 40.48], [-9.0, 2.5, 37.72], [-5.95, -2.29, 36.37], [-7.94, -2.95, 35.02], [-9.13, 2.66, 32.09], [-6.08, -2.14, 30.77], [-8.07, -2.79, 29.4], [-9.67, -3.82, 43.16], [-9.43, -1.73, 41.81], [-11.43, -2.39, 40.48], [-9.85, -3.69, 37.72], [-9.59, -1.6, 36.37], [-11.59, -2.26, 35.02], [-9.98, -3.54, 32.08], [-9.72, -1.45, 30.76], [-11.7, -2.1, 29.4], [-7.43, -1.07, 43.16], [-7.18, 1.02, 41.81], [-9.18, 0.36, 40.48], [-7.6, -0.94, 37.72], [-7.35, 1.15, 36.37], [-9.34, 0.49, 35.02], [-7.73, -0.78, 32.11], [-7.48, 1.32, 30.77], [-9.47, 0.64, 29.42], [-11.08, -0.38, 43.16], [-10.83, 1.71, 41.81], [-12.83, 1.05, 40.48], [-11.25, -0.25, 37.72], [-11.0, 1.84, 36.37], [-12.99, 1.17, 35.02], [-11.38, -0.1, 32.09], [-11.13, 1.99, 30.75], [-13.11, 1.31, 29.4], [-14.72, 0.31, 43.16], [-11.67, -4.48, 41.81], [-13.67, -5.14, 40.48], [-14.89, 0.44, 37.72], [-11.84, -4.35, 36.37], [-13.83, -5.02, 35.02], [-15.03, 0.59, 32.05], [-11.96, -4.21, 30.72], [-13.94, -4.86, 29.34], [-1.54, 0.99, 43.16], [-15.32, -3.79, 41.81], [-3.29, 2.42, 40.48], [-1.71, 1.13, 37.72], [-1.46, 3.21, 36.37], [-3.45, 2.55, 35.02], [-1.82, 1.29, 32.02], [-1.59, 3.36, 30.67], [-3.61, 2.7, 29.34], [-13.32, -3.13, 43.16], [-13.07, -1.04, 41.81], [-15.07, -1.7, 40.48], [-13.49, -3.0, 37.72], [-13.24, -0.91, 36.37], [-15.23, -1.58, 35.02], [-13.63, -2.88, 32.05], [-13.36, -0.77, 30.74], [-15.34, -1.42, 29.35], [-2.94, 4.43, 43.16], [-16.72, -0.36, 41.81], [-4.7, 5.86, 40.48], [-3.11, 4.57, 37.72], [-2.86, 6.65, 36.37], [-2.05, -0.89, 35.02], [-3.22, 4.71, 32.02], [-0.18, -0.07, 30.69], [-2.2, -0.74, 29.35], [-3.78, -1.76, 43.16], [-3.54, 0.33, 41.81], [-5.54, -0.33, 40.48], [-3.96, -1.62, 37.72], [-3.71, 0.46, 36.37], [-5.7, -0.2, 35.02], [-4.06, -1.47, 32.08], [-3.83, 0.63, 30.73], [-5.85, -0.05, 29.47], [-5.19, 1.68, 43.16], [-4.94, 3.77, 41.81], [-6.94, 3.11, 40.48], [-5.36, 1.81, 37.72], [-5.11, 3.9, 36.37], [-7.1, 3.24, 35.02], [-5.47, 1.99, 32.07], [-5.24, 4.05, 30.71], [-7.25, 3.4, 29.38]], "largest_force_eV_per_A": 0.056}, "notes_on_the_results": {"warnings": ["PtSe₂ has few states at its Fermi level, which its faces, strain or doping can therefore move, and it's calculated without spin–orbit coupling. On this k-mesh its slab shows a gap of 0.46 eV, within which that level is unsure, and the standard errors allow half of it.", "The calculated cell of PtSe₂ differs in shape from its measured one by over 5%, so the fit and the strains may not be the real crystal's."]}, "run_times": ["structure search with the learned potential PET-MAD and D3 (234 atoms): 397 s on 16 vCPUs (Intel Xeon).", "r²SCAN+rVV10 potentials and edges of a bulk crystal in our DFT code (12 atoms): 6 s on 16 vCPUs (AMD EPYC).", "HSE06 band edges of a bulk crystal in our DFT code (12 atoms): 25 s on 16 vCPUs (Intel Xeon).", "r²SCAN+rVV10 relaxation of a slab in our DFT code, 3 runs (90 to 234 atoms): 117 to 2,214 s each on 16 vCPUs (AMD EPYC).", "r²SCAN+rVV10 single point of a slab in our DFT code (234 atoms): 827 s on 60 vCPUs (Intel Xeon).", "r²SCAN+rVV10 single point of a slab in our DFT code, 2 runs (90 to 144 atoms): 174 to 175 s each on 16 vCPUs (AMD EPYC, Intel Xeon)."]}